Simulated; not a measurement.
{"formula": "CaPt4B", "space_group": "P6/mmm", "property": "Bader charges", "method": {"name": "r²SCAN, with Bader's analysis of the density", "program": "our DFT code", "known_error": "In our tests on over 100 crystals, our DFT code's and VASP's mean charges of an element differed by 0.01 e in the median, and by about 0.3 e at most, in perchlorates, where our DFT code's match a calculation with all the electrons."}, "notes": ["A Bader charge is not an oxidation state: in a salt it's usually smaller, and in an alloy it also counts how the atoms share the space.", "Our own script averages the atoms' charges, and gives any maximum of the density on a bond between two like atoms of a non-metal or metalloid to those atoms.", "Electrons between the atoms, as in an electride, count as an atom's unless the density has a maximum there.", "The values leave out spin–orbit coupling."], "structure": {"cell": {"a": 5.453, "c": 7.552}, "sites": [["Ca", "1a", 0, 0, 0], ["Ca", "1b", 0, 0, 0.5], ["Pt", "2c", "1/3", "2/3", 0], ["Pt", "6i", 0.5, 0, 0.3019], ["B", "2d", "1/3", "2/3", 0.5]], "relaxed_in": "r²SCAN", "starting_structure": "a calculated one from the Open Quantum Materials Database"}, "values": {"mean_charges_e": {"Ca": 1.48, "Pt": -0.46, "B": 0.37}, "mean_basin_volumes_Å3": {"Ca": 13.0, "Pt": 19.5, "B": 6.1}}, "ground_state": {"method": "r²SCAN", "program": "our DFT code", "energy_above_hull_meV_per_atom": 22, "magnetic_order": "none"}, "run_times": {"this_property": ["Our DFT code, r²SCAN single point with Bader charges (12 atoms, 567 k-points): 36 s on 4 vCPUs (AMD EPYC)."]}}